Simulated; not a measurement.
{"property": "capture of carriers at a defect's level", "host": "α-Al₂O₃", "formula": "Al2O3", "space_group": "R-3c", "defect": "As on a site of O", "symbol": "As_O", "level": "(+3/+2)", "method": "Every value is calculated by DFT, and not measured, in our plane-wave PAW DFT code. Each is under its method's name: the screened hybrid HSE06; DD-r²SCAN, which is r²SCAN with a share of 1/ε∞ = 0.322 of unscreened exact exchange; the middle-range hybrid HISS; or plain r²SCAN, whose gap is too narrow. The cell has 190 sites, on r²SCAN's lattice, with one mean-value k-point and smooth cutoffs centred on 510 eV (HSE06 and HISS) and 540 eV (DD-r²SCAN and r²SCAN). Each charge's start came from a search of many sites, shapes and spins in r²SCAN and HSE06. HSE06 relaxed those starts. To find two states that a downhill path joins, one charge's structure is then given the other charge and relaxed. Each method relaxed both states at those spins, and followed each along the line through the minima, with closed shells kept unpolarised. Lower electronic states were searched for at both minima's structures, and not at the other points. The points take a looser SCF tolerance than the default, which moved a test's energy by under 0.2 meV. Where the carrier leaves its orbital on the defect, the difference of the two curves is extended as a straight line. Levels have Kumagai and Oba's correction (Phys. Rev. B 89, 195205), and count from that method's own band edges. The ions beyond the cell are added, as a second vibration that a point charge displaces, to the relaxation energies, Huang–Rhys factors, light, barriers and cross-sections. Cross-sections follow Alkauskas, Yan and Van de Walle (Phys. Rev. B 90, 075202), on each method's anharmonic curves. All take HSE06's electron–phonon coupling with the bands within 26 meV of the edge, uncorrected for the cell's charge, and a point charge's Sommerfeld factor at HSE06's harmonic mean mass. That analysis is by our own code. There is no spin–orbit coupling, dispersion term, vibrational entropy or narrowing of the gap by vibrations.", "lab_check": {"result": "This kind missed most of the marks that were set before it was compared with measurements. Only its levels passed. The figures are HSE06's, mostly for Si, Ge and GaN, and no gate oxide or silicon nitride was checked.", "levels": "Passed in HSE06 and DD-r²SCAN, and missed in the other two. 55 of 57 were found, and missed by 0.13 eV on average (10% of the gap), and by up to 0.67. DD-r²SCAN's missed by 0.13, HISS's by 0.18 and r²SCAN's by 0.28. Differences within a host missed by 0.14 eV, which is 90% of their mean size, though those over 0.2 eV had the right sign in 93% of pairs. The only three in oxides (Ga₂O₃ and ZnO) were all about 0.4 eV too shallow (34 to 71% of their depth). HSE06's gaps of GaN and AlN are 8% too narrow, and the other hybrids' 5 to 16% too wide. Oxides' gaps may be further off.", "relaxation_energies": "Missed. 20 were too large by 0.17 eV on average (53% of the measured mean), as an offset and not a factor, and the other hybrids' were larger still. In GaN about 0.07 eV of that comes from how the measured ones are defined. Changes within a host were good to 28%, and those over 0.1 eV had the right sign in 96% of pairs. Ten phonon energies were 37% too low, largely as they leave out the ions beyond the cell.", "light": "Missed. All 16 energies were too low, by 0.45 eV on average (17%; DD-r²SCAN's missed by 12% and HISS's by 11%) and by up to 1.3 in ZnO, though changes over 0.2 eV within a host all had the right sign. Ten widths in GaN were within 11% on average, but their order was unreliable.", "cross_sections": "Missed badly. 30 of 44 got a value. The 16 that release under three times their relaxation energy were off by a median factor of 10, and by up to 10⁵. The other 14 were off by a median factor of about 6,000, and by up to 10¹⁰ or more, nearly all too low, as were all 7 at attractive centres.", "barriers": "Missed. The cross-sections' own had a value for only 11, which missed by 0.02 eV on average, or as much as their size. Of the 16 classical barriers on the curves, 8 were under 0.1 eV, and the rest were 0.12 to 2.3 eV. So a high barrier or a small cross-section here doesn't show that the real capture is slow."}, "known_error": "A random sample, of 69 levels of 25 defects, was repeated in HSE06 in a cell about twice as large, at one k-point. In gaps over 2 eV the levels moved by 0.3% of the gap on average, the relaxation energies by 1.5% of their mean and the barriers by 5% of theirs. In narrower gaps those were 1.3%, 7% and 27%, the last mostly in a few cases. Cross-sections typically moved under twofold, but at worst by over 10⁵ (in Ge). By the later, fuller set of those repeats, about one in nine distances between the minima, and one in seven Huang–Rhys factors, moved by 10% or more. Searching 26 crossings in all coordinates changed their barriers by about 20% of their mean, and lowered 5 by over 0.1 eV. In a small cell, VASP's HSE06 repeated 172 sums of the two relaxation energies to 0.3% of their mean in the wider gaps, and to 0.5% in the narrower. In one more it ended in another electronic state, and was 55% higher. A barrier that rests on an extended curve is rough. Searching 47 defects again, with three times the random moves, found a state that was over 0.1 eV lower at 5 of their 154 stable charges (3%), all in oxides.", "definitions": "Q is the mass-weighted distance along the straight line from the higher charge's minimum (x = 0) to the lower's (x = 1). A charge's relaxation energy is its energy at the other's structure above its own minimum. Its phonon energy is from the cell's curvature along Q about that minimum, and its Huang–Rhys factor counts the phonons in its relaxation. A barrier on the curves is the least classical energy at which the two states meet, with the carrier at its band's edge. Tunnelling or a crossing off the line can make a real activation energy far lower, and a repulsive centre's field adds to it. Marcus's is (released − λ)²/4λ, for the mean relaxation energy λ, where the two are within twofold. A capture is inverted if it releases more than the final charge's relaxation energy. Light's energies are vertical ones, between the level and that band's edge. They're given where they lie in the gap and both charges keep the carrier on the defect, and don't show that it glows. A width is at half height, for a Gaussian. It takes one vibration along the line for all those in the cell, and so is narrower than they would give wherever soft and stiff ones both take part. A cross-section is for direct capture by many phonons alone, into one final structure, and is the coefficient over √(3kT/m), with the density-of-states mass. It leaves out capture through excited or hydrogen-like states, other vibrations, Auger capture and light, so a real one can be far larger. The carrier is taken to be in its band, though many oxides trap holes by themselves. A host's atom between the sites, with an empty site beside it, has sometimes just swung aside by about 1 Å, with its bonds whole. A small v is a vacancy.", "notes_with_values_in_HSE06_unless_they_name_another_method": ["Some of these results are doubtful; see the notes after them."], "band_gap_eV": {"HSE06": 8.11, "DD-r²SCAN": 10.15, "HISS": 9.45, "r²SCAN": 7.15}, "level_above_valence_band_eV": {"HSE06": 2.98, "DD-r²SCAN": 3.99, "HISS": 3.63, "r²SCAN": 2.08}, "distance_between_the_minima_u½Å": {"HSE06": 3.65, "DD-r²SCAN": 3.82, "HISS": 3.81, "r²SCAN": 3.61}, "longest_move_of_an_atom_Å": {"HSE06": 0.34, "DD-r²SCAN": 0.36, "HISS": 0.36, "r²SCAN": 0.34}, "part_of_each_relaxation_energy_from_ions_beyond_the_cell_eV": 0.39, "states": [{"charge": 3, "net_spin_μB": 0, "structure_in_HSE06": "One Al lies between the sites, with 4 O at 1.71 to 1.88 Å and 1 As at 2.23 Å. One As lies between the sites, with 2 O at 1.83 to 1.89 Å and 1 Al at 2.23 Å. A 4-fold site of O is empty, 2.89 Å from the Al and 1.06 Å from the As. A 6-fold site of Al is empty, 1.27 Å from the Al and 1.01 Å from the As. The two empty sites are 1.86 Å apart. Those two atoms are 2.23 Å apart.", "relaxation_energy_eV": {"HSE06": 1.94, "DD-r²SCAN": 2.17, "HISS": 2.18, "r²SCAN": 1.75}, "phonon_energy_meV": {"HSE06": 41, "DD-r²SCAN": 43, "HISS": 43, "r²SCAN": 39}, "Huang_Rhys_factor": {"HSE06": 42.0, "DD-r²SCAN": 45.0, "HISS": 45.0, "r²SCAN": 39.0}}, {"charge": 2, "net_spin_μB": 1, "structure_in_HSE06": "One Al lies between the sites, with 4 O at 1.73 to 1.99 Å and 1 As at 2.24 Å. One As lies 0.81 Å from a 4-fold site of O, with 2 O at 1.87 to 2.42 Å and 3 Al at 2.24 to 2.40 Å. A 6-fold site of Al is empty, 1.13 Å from the Al and 1.24 Å from the As. Those two atoms are 2.24 Å apart.", "relaxation_energy_eV": {"HSE06": 2.29, "DD-r²SCAN": 2.47, "HISS": 2.49, "r²SCAN": 2.22}, "phonon_energy_meV": {"HSE06": 34, "DD-r²SCAN": 34, "HISS": 34, "r²SCAN": 33}, "Huang_Rhys_factor": {"HSE06": 60.0, "DD-r²SCAN": 66.0, "HISS": 66.0, "r²SCAN": 58.0}}], "electron_capture": {"reaction": "As_O(+3) + e⁻ → As_O(+2)", "centre": "attractive", "energy_released_eV": {"HSE06": 5.13, "DD-r²SCAN": 6.16, "HISS": 5.82, "r²SCAN": 5.07}, "barrier_rests_on_an_extended_curve_in": "HSE06, HISS and r²SCAN", "barrier_on_the_curves_eV": {"DD-r²SCAN": "not found, as too few points count"}, "Marcus's_barrier_eV": {"HSE06": 1.08, "DD-r²SCAN": 1.6, "HISS": 1.3, "r²SCAN": 1.2}, "emitted_light_eV": {"HSE06": 2.84, "DD-r²SCAN": 3.69, "HISS": 3.32, "r²SCAN": 2.85}, "its_width_at_0_K_eV": {"HSE06": 0.76, "DD-r²SCAN": 0.77, "HISS": 0.78, "r²SCAN": 0.76}, "absorbed_light_that_frees_the_carrier_eV": {"HSE06": 7.07, "DD-r²SCAN": 8.33, "HISS": 8.0, "r²SCAN": 6.82}, "doubts_on_the_cross_section": "An attractive centre often captures much faster through its hydrogen-like states.", "direct_multiphonon_cross_section_at_300_K_cm²": {"HSE06": 3e-24, "HISS": "under 1e-24", "r²SCAN": 3.4e-24}, "in_HSE06": {"coupling_eV_per_u½Å": 0.012, "coupling_taken_at": "As_O(+2)", "Sommerfeld_factor_at_300_K": 30.0, "coefficient_at_300_K_cm³_per_s": 5.6e-17, "cross_section_cm²": {"150 K": "under 1e-24", "450 K": 2.4e-23}, "its_activation_energy_near_300_K_eV": 0.1}}, "hole_capture": {"reaction": "As_O(+2) + h⁺ → As_O(+3)", "centre": "repulsive", "energy_released_eV": {"HSE06": 2.98, "DD-r²SCAN": 3.99, "HISS": 3.63, "r²SCAN": 2.08}, "barrier_on_the_curves_eV": {"r²SCAN": 0.03}, "Marcus's_barrier_eV": {"HSE06": 0.09, "DD-r²SCAN": 0.3, "HISS": 0.18, "r²SCAN": 0.0}, "emitted_light_eV": {"HSE06": 1.04, "DD-r²SCAN": 1.82, "HISS": 1.45, "r²SCAN": 0.33}, "its_width_at_0_K_eV": {"HSE06": 0.63, "DD-r²SCAN": 0.65, "HISS": 0.65}, "absorbed_light_that_frees_the_carrier_eV": {"HSE06": 5.27, "DD-r²SCAN": 6.46, "HISS": 6.12, "r²SCAN": 4.3}, "doubts_on_the_cross_section": "A point charge overstates the repulsion of so heavy or weakly screened a carrier.", "direct_multiphonon_cross_section_at_300_K_cm²": {"HSE06": 7.8e-23, "DD-r²SCAN": "under 1e-24", "HISS": 2.1e-24, "r²SCAN": 6.6e-21}, "in_HSE06": {"coupling_eV_per_u½Å": 0.0077, "coupling_taken_at": "As_O(+3)", "Sommerfeld_factor_at_300_K": 5.9e-06, "coefficient_at_300_K_cm³_per_s": 6.2e-16, "cross_section_cm²": {"150 K": 1e-24, "450 K": 8.5e-22}, "its_activation_energy_near_300_K_eV": 0.16}}, "agreement_between_methods": {"the_level_lies": {"in the gap's lower half": "HSE06, DD-r²SCAN, HISS and r²SCAN"}, "the_lower_barrier_on_the_curves_is": {"the hole's": "HSE06, HISS and r²SCAN"}, "the_electron's_capture_is": {"inverted": "HSE06, DD-r²SCAN, HISS and r²SCAN"}, "the_hole's_capture_is": {"inverted": "HSE06, DD-r²SCAN, HISS and r²SCAN"}, "range_of_λ_among_the_hybrids_as_percent_of_its_mean": 10}, "atoms_in_HSE06": {"orbital_that_takes_the_carrier": "By Löwdin's projections at x = 0.5 and one k-point, which can make like atoms differ, it has 48% on As1 (mostly p), 17% on O6 (mostly p), 8% on Al2 (mostly p) and 6% on O8 (mostly p), and 1% on the half of the atoms that is furthest from the defect.", "bonds_and_near_distances_that_change_most_Å_from_+3_to_+2": ["O6–As1 1.888 → 2.423", "Al7–O6 2.038 → 1.821", "O6–Al6 2.040 → 1.878", "Al4–O7 1.862 → 2.000", "O5–Al1 1.881 → 1.992", "Al6–O4 2.067 → 2.132"], "columns": "atom | place at x = 0, in Å from the defect's middle | move to x = 1, in Å | moments at x = 0 and 1, in μB | Bader charges likewise", "nearest_atoms": ["As1 | 0.26 0.59 0.29 | -0.04 0.22 -0.25 | 0.00 0.46 | 0.40 -0.27", "Al1 | -0.87 -1.30 -0.08 | 0.09 0.10 0.02 | 0.00 0.01 | 2.53 2.53", "O1 | -2.15 -0.29 -0.61 | 0.00 0.01 0.02 | 0.00 0.01 | -1.73 -1.74", "O2 | 0.63 -2.05 -0.54 | 0.02 -0.01 0.01 | 0.00 0.00 | -1.73 -1.73", "O3 | -0.89 -1.70 1.66 | 0.01 0.01 -0.01 | 0.00 0.00 | -1.72 -1.72", "O4 | -0.87 1.05 1.64 | 0.03 0.02 -0.09 | 0.00 0.01 | -1.51 -1.51", "O5 | -1.65 -2.96 -0.51 | 0.03 0.01 0.01 | 0.00 0.00 | -1.73 -1.73", "O6 | 1.36 -0.14 1.64 | 0.08 -0.15 0.18 | 0.00 0.13 | -1.50 -1.62", "Al2 | -0.24 2.58 -1.49 | -0.03 0.02 0.00 | 0.00 0.07 | 2.56 2.54", "Al3 | 2.34 1.05 -1.93 | 0.00 0.02 0.03 | 0.00 0.01 | 2.57 2.57", "Al4 | 2.49 1.20 0.92 | -0.10 -0.17 0.06 | 0.00 0.07 | 2.57 2.56", "Al5 | -0.03 -3.31 0.90 | -0.01 0.02 -0.01 | 0.00 0.00 | 2.58 2.58", "O7 | 2.93 2.31 -0.52 | 0.00 -0.04 0.01 | 0.00 0.01 | -1.73 -1.73", "Al6 | -0.15 -0.33 3.00 | 0.08 -0.02 -0.06 | 0.00 0.00 | 2.59 2.59", "O8 | -1.78 2.26 -0.51 | -0.11 0.06 -0.05 | 0.00 0.07 | -1.70 -1.70", "Al7 | 2.27 -1.73 2.52 | 0.00 0.00 0.01 | 0.00 0.01 | 2.59 2.59"]}, "curves_in_HSE06": {"columns": "x | Q in u½Å | the cell's energy in eV above its own minimum, of As_O(+3) | of As_O(+2). Brackets mark a point that the curve leaves out, as one charge's electrons are changing their state there or before it, and a dash one that wasn't obtained.", "points": ["-0.76 | -2.78 | 2.660 | –", "-0.60 | -2.20 | 1.451 | (5.318)", "-0.43 | -1.57 | 0.642 | (4.072)", "-0.26 | -0.95 | 0.210 | 3.096", "0.00 | 0.00 | 0.000 | 1.891", "0.25 | 0.91 | 0.138 | 1.041", "0.50 | 1.82 | 0.482 | 0.454", "0.75 | 2.73 | 0.964 | 0.112", "1.00 | 3.65 | 1.546 | 0.000", "1.28 | 4.66 | 2.292 | 0.138", "1.58 | 5.76 | 3.224 | 0.609", "1.87 | 6.81 | 4.324 | 1.434", "2.14 | 7.81 | (5.689) | 2.648"]}, "host_crystal": {"primitive_cell_Å": ["-4.7596 0.0000 0.0000", "2.3798 -4.1219 0.0000", "-2.3798 1.3740 4.3321"], "supercell_matrix": [[-2, -3, -1], [0, 2, -1], [3, 0, -1]], "nearest_image_Å": 12.7, "means_over_directions_in_r²SCAN": {"optical_permittivity": 3.1, "static_permittivity": 10.1, "mean_longitudinal_optical_phonon_meV": 108}, "masses_of_one_band_and_valley_in_HSE06": {"electron": {"density_of_states": 0.38, "harmonic_mean": 0.38}, "hole": {"density_of_states": 2.1, "harmonic_mean": 0.9}}}, "notes_on_the_results": {"notes_with_values_in_HSE06_unless_they_name_another_method": ["This As_O(+3) lies 0.91 eV above the lowest that was found at that charge, and so is metastable. The level between the two charges' lowest states is at 3.89 eV from the valence band's edge.", "In As_O(+3), As has left its site.", "As_O(+2) is never the lowest charge (a negative U), by at least 0.44 eV: +3 and +1 are equal at 3.46 eV from the valence band's edge."]}, "run_times": ["HSE06 relaxation and search for lower electronic states in our DFT code, 4 runs (190 atoms): 18 to 29 s each on one H100.", "HSE06 in our DFT code: both charges' relaxations, the points of both curves, and the searches for lower electronic states (190 atoms): 146 s on one H100.", "HSE06 relaxation of the perfect supercell, and band edges in the primitive cell, in our DFT code (190 atoms): 22 s on one H200.", "HSE06 electron–phonon couplings with the band edges in our DFT code (190 atoms): 116 s on one H100.", "DD-r²SCAN in our DFT code: both charges' relaxations, the points of both curves, and the searches for lower electronic states (190 atoms): 238 s on one H100.", "DD-r²SCAN relaxation of the perfect supercell, and band edges in the primitive cell, in our DFT code (190 atoms): 14 s on one H200.", "HISS in our DFT code: both charges' relaxations, the points of both curves, and the searches for lower electronic states (190 atoms): 225 s on one H100.", "HISS relaxation of the perfect supercell, and band edges in the primitive cell, in our DFT code (190 atoms): 28 s on one H200.", "r²SCAN in our DFT code: both charges' relaxations, the points of both curves, and the searches for lower electronic states (190 atoms): 595 s on 32 vCPUs (AMD EPYC 9755).", "r²SCAN relaxation of the perfect supercell, and band edges in the primitive cell, in our DFT code (190 atoms): 12 s on 32 vCPUs (AMD EPYC)."]}